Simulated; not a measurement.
{"series": "F atoms in place of O in amorphous In–Ga–Zn oxide (In:Ga:Zn = 5:1:6)", "what_changes": "the site, named by the metals about the O that was taken out", "about": "These values are gathered from the members' own records, and the series may have further members that aren't given here. A pair of members is compared in the methods that have both. The methods disagree on it if two put it in opposite orders, each by more than any stated margin, and it's otherwise too close to tell if one is within that margin. Signs are counted likewise. A percentage is null where the mean size is within the margin. Agreement between methods doesn't show that they're right.", "quantities": [{"quantity": "the formation energy at charge +1, in eV", "methods_and_checks": ["Plane-wave PAW DFT in our DFT code, in periodic amorphous cells of about 72 metal atoms that a learned potential quenched and r²SCAN relaxed. r²SCAN found the structures, and the hybrids are single points there. DD-PBE0 has 1/ε∞ of exact exchange, and HISS is a double range-separated hybrid. Each site is an O that was chosen at random, apart from its cell's others. \"HSE06, relaxed\" is no single point, but has each structure converged again in HSE06. At each charge DFT relaxed starting structures about the site. Where a first round of those gave a form of the wanted sort, with an even number of electrons, a learned potential proposed more. The lowest form of that sort was taken, which needn't be the lowest in the cell. Where hops were searched, it then settled, step by step, into any lower minimum that it reaches with its charge kept, either over less than 0.2 eV or, if that minimum is no hop away, by a way no higher than its lowest hop. The film wasn't annealed about it. At +1 it's the ion F⁻ at the chosen O's site, or within 2.5 Å of it. At −1, r²SCAN searched for a form that traps two further electrons on metals, of which one lies within 4.2 Å of that site or of the ion. Where there is none, or the level (+1/−1) lies over the conduction edge, it's a shallow donor as far as this search shows, and any such trap is at most metastable. Its starts had the ion at or beside its site, so that form and level are for an ion that has had no time to diffuse away. Parting into a neutral vacancy and a distant ion is often lower, and is estimated apart, where both were calculated. That adds the vacancy's formation energy to that of the added ion that is its cell's lowest in r²SCAN, with no interaction or barrier. Charge 0 wasn't searched, since all three traps of one electron that we tested gave it to the band in a larger cell. A formation energy has the Fermi level at the same method's conduction edge, counts F from ½F₂ and O from ½O₂ at rest, and has Kumagai and Oba's correction for a charge's images. A level (q/q′) is the Fermi level at which those charges' lowest forms tie. Unless they say otherwise, levels are counted from the same method's conduction edge in the perfect cell, with its atoms at rest, so a positive one is in the band. The valence edge is that cell's highest filled level, and a level under it means that the holes would rather be in the band. Two charges' forms may lie at different places, and what is calculated from both then includes the energy of that move. A site that has no such form, as one that traps nothing, has no value. At 30 sites of ten such defects in three compositions, r²SCAN's search was repeated with up to twice the starts and other random shakes. Of their 55 forms, 51 kept their energy within 0.05 eV. The other four differed by 0.3 to 0.5 eV (20 to 35% of r²SCAN's mean gap), two each way, so a search can miss a lower form. The two that fell were among the five traps beside F or Cl, so the level (+1/−1) may well be too high, there by 0.15 eV. In cells four times as large, relaxed again in r²SCAN at the lower cutoff and with no new search, 55 formation energies moved by 0.13 eV, and 39 levels by 0.12 (root mean squares; both about 9% of that gap). Those of charged added O, of two holes and of two trapped electrons moved by up to 0.5. At the same structures, 16 r²SCAN levels differed in VASP by 0.04 eV, and 47 formation energies by 0.08 (root mean squares; 3 and 6% of that gap). From each method's conduction edge, 27 two-electron levels of added O, and of N, F or Cl in an O's place, lay on average 0.60 eV higher in r²SCAN than in the RPA with G₀W₀'s edge, and 0.42 higher in HSE06 (20 and 14% of G₀W₀'s gap). DD-PBE0's and HISS's differed from the RPA's by 2 and 4% of it (root mean squares). No energy or level of this defect in an amorphous film was compared with a measurement, so those and their trends with composition are unchecked. In crystals, the enthalpies of making ZnF₂ and GaF₃ from their metals' oxides and F₂, with O₂ given off, were compared with measured ones, at 298 K and with r²SCAN's harmonic modes. HSE06's were 2.5% off (0.05 eV for each F; a root mean square), within our bar of 0.2 eV, r²SCAN's and DD-PBE0's 3%, and HISS's 6%. In crystalline In₂O₃ and ZnO, r²SCAN's search found no form that traps further electrons. That agrees with measured films of In₂O₃ and (Mg,Zn)O, in which F is a shallow donor, though most of their F gives no carrier. HSE06's gap of amorphous InGaZnO₄ is 21% under measured ones, and DD-PBE0's and HISS's are 8 to 9% over."], "members": [{"member": "cell 1, site 137 (InZn3)", "note": "r²SCAN found no trap for further electrons at it.", "r²SCAN": -1.73, "HSE06": -1.54, "DD-PBE0": -1.22, "HISS": -1.19, "HSE06, relaxed": -1.49}, {"member": "cell 1, site 149 (In2Zn2)", "r²SCAN": -1.52, "HSE06": -1.32, "DD-PBE0": -1.0, "HSE06, relaxed": -1.29}, {"member": "cell 2, site 109 (InGaZn2)", "note": "Its own metals are InZn2.", "r²SCAN": -1.5, "HSE06": -1.3, "DD-PBE0": -0.98, "HSE06, relaxed": -1.26}, {"member": "cell 2, site 145 (In3)", "note": "A form of it settled lower while its hops were searched.", "r²SCAN": -1.87, "HSE06": -1.72, "DD-PBE0": -1.4, "HISS": -1.47}, {"member": "cell 3, site 73 (GaZn3)", "note": "Its own metals are In2Zn. A form of it settled lower while its hops were searched.", "r²SCAN": -1.79, "HSE06": -1.59, "DD-PBE0": -1.28, "HSE06, relaxed": -1.54}, {"member": "cell 3, site 97 (In4)", "note": "Its own metals are In2. A form of it settled lower while its hops were searched.", "r²SCAN": -1.06, "HSE06": -0.73, "DD-PBE0": -0.4, "HISS": -0.18, "HSE06, relaxed": -0.7}, {"member": "cell 4, site 151 (In2Ga)", "note": "Its own metals are InGa. A form of it settled lower while its hops were searched.", "DD-PBE0": -0.8, "HSE06, relaxed": -1.11}, {"member": "cell 4, site 81 (In2Zn2)", "note": "Its own metals are InZn. A form of it settled lower while its hops were searched.", "r²SCAN": -1.8, "HSE06": -1.64, "DD-PBE0": -1.32, "HISS": -1.34, "HSE06, relaxed": -1.6}, {"member": "cell 5, site 148 (In2Zn2)", "note": "Its own metals are In2Zn. A form of it settled lower while its hops were searched.", "r²SCAN": -1.61, "HISS": -0.82}, {"member": "cell 5, site 76 (Zn4)", "note": "Its own metals are Zn3.", "r²SCAN": -1.25, "HSE06": -1.01, "DD-PBE0": -0.68, "HISS": -0.6}, {"member": "cell 6, site 120 (In2Zn2)", "note": "Its own metals are In2Zn.", "r²SCAN": -1.63, "HSE06": -1.42, "DD-PBE0": -1.1, "HISS": -1.09}, {"member": "cell 6, site 130 (InZn2)", "HSE06": -1.5, "DD-PBE0": -1.18, "HISS": -1.2, "HSE06, relaxed": -1.45}, {"member": "cell 7, site 101 (In2Zn2)", "note": "Its own metals are In2Zn.", "r²SCAN": -1.68, "DD-PBE0": -1.16, "HISS": -1.18, "HSE06, relaxed": -1.46}, {"member": "cell 7, site 121 (In2Ga)", "HSE06": -0.98, "DD-PBE0": -0.65, "HISS": -0.52}]}, {"quantity": "the Fermi level at which the ion at charge +1 would take two electrons and part into a neutral vacancy and a distant ion, from the conduction edge, in eV", "methods_and_checks": ["Plane-wave PAW DFT in our DFT code, in periodic amorphous cells of about 72 metal atoms that a learned potential quenched and r²SCAN relaxed. r²SCAN found the structures, and the hybrids are single points there. DD-PBE0 has 1/ε∞ of exact exchange, and HISS is a double range-separated hybrid. Each site is an O that was chosen at random, apart from its cell's others. \"HSE06, relaxed\" is no single point, but has each structure converged again in HSE06. At each charge DFT relaxed starting structures about the site. Where a first round of those gave a form of the wanted sort, with an even number of electrons, a learned potential proposed more. The lowest form of that sort was taken, which needn't be the lowest in the cell. Where hops were searched, it then settled, step by step, into any lower minimum that it reaches with its charge kept, either over less than 0.2 eV or, if that minimum is no hop away, by a way no higher than its lowest hop. The film wasn't annealed about it. At +1 it's the ion F⁻ at the chosen O's site, or within 2.5 Å of it. At −1, r²SCAN searched for a form that traps two further electrons on metals, of which one lies within 4.2 Å of that site or of the ion. Where there is none, or the level (+1/−1) lies over the conduction edge, it's a shallow donor as far as this search shows, and any such trap is at most metastable. Its starts had the ion at or beside its site, so that form and level are for an ion that has had no time to diffuse away. Parting into a neutral vacancy and a distant ion is often lower, and is estimated apart, where both were calculated. That adds the vacancy's formation energy to that of the added ion that is its cell's lowest in r²SCAN, with no interaction or barrier. Charge 0 wasn't searched, since all three traps of one electron that we tested gave it to the band in a larger cell. A formation energy has the Fermi level at the same method's conduction edge, counts F from ½F₂ and O from ½O₂ at rest, and has Kumagai and Oba's correction for a charge's images. A level (q/q′) is the Fermi level at which those charges' lowest forms tie. Unless they say otherwise, levels are counted from the same method's conduction edge in the perfect cell, with its atoms at rest, so a positive one is in the band. The valence edge is that cell's highest filled level, and a level under it means that the holes would rather be in the band. Two charges' forms may lie at different places, and what is calculated from both then includes the energy of that move. A site that has no such form, as one that traps nothing, has no value. At 30 sites of ten such defects in three compositions, r²SCAN's search was repeated with up to twice the starts and other random shakes. Of their 55 forms, 51 kept their energy within 0.05 eV. The other four differed by 0.3 to 0.5 eV (20 to 35% of r²SCAN's mean gap), two each way, so a search can miss a lower form. The two that fell were among the five traps beside F or Cl, so the level (+1/−1) may well be too high, there by 0.15 eV. In cells four times as large, relaxed again in r²SCAN at the lower cutoff and with no new search, 55 formation energies moved by 0.13 eV, and 39 levels by 0.12 (root mean squares; both about 9% of that gap). Those of charged added O, of two holes and of two trapped electrons moved by up to 0.5. At the same structures, 16 r²SCAN levels differed in VASP by 0.04 eV, and 47 formation energies by 0.08 (root mean squares; 3 and 6% of that gap). From each method's conduction edge, 27 two-electron levels of added O, and of N, F or Cl in an O's place, lay on average 0.60 eV higher in r²SCAN than in the RPA with G₀W₀'s edge, and 0.42 higher in HSE06 (20 and 14% of G₀W₀'s gap). DD-PBE0's and HISS's differed from the RPA's by 2 and 4% of it (root mean squares). No energy or level of this defect in an amorphous film was compared with a measurement, so those and their trends with composition are unchecked. In crystals, the enthalpies of making ZnF₂ and GaF₃ from their metals' oxides and F₂, with O₂ given off, were compared with measured ones, at 298 K and with r²SCAN's harmonic modes. HSE06's were 2.5% off (0.05 eV for each F; a root mean square), within our bar of 0.2 eV, r²SCAN's and DD-PBE0's 3%, and HISS's 6%. In crystalline In₂O₃ and ZnO, r²SCAN's search found no form that traps further electrons. That agrees with measured films of In₂O₃ and (Mg,Zn)O, in which F is a shallow donor, though most of their F gives no carrier. HSE06's gap of amorphous InGaZnO₄ is 21% under measured ones, and DD-PBE0's and HISS's are 8 to 9% over."], "members": [{"member": "cell 1, site 137 (InZn3)", "note": "The bare vacancy is shallow in r²SCAN.", "r²SCAN": 1.24, "HSE06": 1.06, "HISS": 0.73, "HSE06, relaxed": 1.02}, {"member": "cell 1, site 149 (In2Zn2)", "note": "The bare vacancy is shallow in r²SCAN.", "r²SCAN": 1.01, "DD-PBE0": 0.63}, {"member": "cell 2, site 109 (InGaZn2)", "r²SCAN": 0.88, "HSE06": 0.82, "DD-PBE0": 0.5, "HISS": 0.63}, {"member": "cell 2, site 145 (In3)", "note": "A form of it settled lower while its hops were searched.", "r²SCAN": 0.81, "HSE06": 0.59, "DD-PBE0": 0.28, "HISS": 0.29, "HSE06, relaxed": 0.54}, {"member": "cell 3, site 97 (In4)", "note": "A form of it settled lower while its hops were searched.", "r²SCAN": 0.32, "HSE06": 0.1, "DD-PBE0": -0.23, "HISS": -0.23, "HSE06, relaxed": 0.07}, {"member": "cell 4, site 151 (In2Ga)", "note": "A form of it settled lower while its hops were searched.", "r²SCAN": 0.51, "HSE06": 0.32, "DD-PBE0": -0.01, "HISS": -0.01, "HSE06, relaxed": 0.29}, {"member": "cell 4, site 81 (In2Zn2)", "note": "A form of it settled lower while its hops were searched.", "HSE06": 0.67, "HISS": 0.4}, {"member": "cell 5, site 148 (In2Zn2)", "note": "A form of it settled lower while its hops were searched.", "r²SCAN": 0.65, "HSE06": 0.41, "DD-PBE0": 0.07, "HISS": -0.08, "HSE06, relaxed": 0.37}, {"member": "cell 5, site 76 (Zn4)", "r²SCAN": 0.73, "HSE06": 0.49, "DD-PBE0": 0.16, "HISS": 0.12}, {"member": "cell 6, site 120 (In2Zn2)", "r²SCAN": 0.98, "HSE06": 0.71, "DD-PBE0": 0.39, "HISS": 0.39, "HSE06, relaxed": 0.68}, {"member": "cell 6, site 130 (InZn2)", "r²SCAN": 1.0, "HSE06": 0.82, "DD-PBE0": 0.49, "HISS": 0.5, "HSE06, relaxed": 0.78}, {"member": "cell 7, site 101 (In2Zn2)", "r²SCAN": 0.59, "DD-PBE0": 0.04, "HISS": 0.06, "HSE06, relaxed": 0.34}]}, {"quantity": "the energy of filling the same site's vacancy from ½F₂, from charge 0 to +1, with electrons at the conduction edge, in eV", "methods_and_checks": ["Plane-wave PAW DFT in our DFT code, in periodic amorphous cells of about 72 metal atoms that a learned potential quenched and r²SCAN relaxed. r²SCAN found the structures, and the hybrids are single points there. DD-PBE0 has 1/ε∞ of exact exchange, and HISS is a double range-separated hybrid. Each site is an O that was chosen at random, apart from its cell's others. \"HSE06, relaxed\" is no single point, but has each structure converged again in HSE06. At each charge DFT relaxed starting structures about the site. Where a first round of those gave a form of the wanted sort, with an even number of electrons, a learned potential proposed more. The lowest form of that sort was taken, which needn't be the lowest in the cell. Where hops were searched, it then settled, step by step, into any lower minimum that it reaches with its charge kept, either over less than 0.2 eV or, if that minimum is no hop away, by a way no higher than its lowest hop. The film wasn't annealed about it. At +1 it's the ion F⁻ at the chosen O's site, or within 2.5 Å of it. At −1, r²SCAN searched for a form that traps two further electrons on metals, of which one lies within 4.2 Å of that site or of the ion. Where there is none, or the level (+1/−1) lies over the conduction edge, it's a shallow donor as far as this search shows, and any such trap is at most metastable. Its starts had the ion at or beside its site, so that form and level are for an ion that has had no time to diffuse away. Parting into a neutral vacancy and a distant ion is often lower, and is estimated apart, where both were calculated. That adds the vacancy's formation energy to that of the added ion that is its cell's lowest in r²SCAN, with no interaction or barrier. Charge 0 wasn't searched, since all three traps of one electron that we tested gave it to the band in a larger cell. A formation energy has the Fermi level at the same method's conduction edge, counts F from ½F₂ and O from ½O₂ at rest, and has Kumagai and Oba's correction for a charge's images. A level (q/q′) is the Fermi level at which those charges' lowest forms tie. Unless they say otherwise, levels are counted from the same method's conduction edge in the perfect cell, with its atoms at rest, so a positive one is in the band. The valence edge is that cell's highest filled level, and a level under it means that the holes would rather be in the band. Two charges' forms may lie at different places, and what is calculated from both then includes the energy of that move. A site that has no such form, as one that traps nothing, has no value. At 30 sites of ten such defects in three compositions, r²SCAN's search was repeated with up to twice the starts and other random shakes. Of their 55 forms, 51 kept their energy within 0.05 eV. The other four differed by 0.3 to 0.5 eV (20 to 35% of r²SCAN's mean gap), two each way, so a search can miss a lower form. The two that fell were among the five traps beside F or Cl, so the level (+1/−1) may well be too high, there by 0.15 eV. In cells four times as large, relaxed again in r²SCAN at the lower cutoff and with no new search, 55 formation energies moved by 0.13 eV, and 39 levels by 0.12 (root mean squares; both about 9% of that gap). Those of charged added O, of two holes and of two trapped electrons moved by up to 0.5. At the same structures, 16 r²SCAN levels differed in VASP by 0.04 eV, and 47 formation energies by 0.08 (root mean squares; 3 and 6% of that gap). From each method's conduction edge, 27 two-electron levels of added O, and of N, F or Cl in an O's place, lay on average 0.60 eV higher in r²SCAN than in the RPA with G₀W₀'s edge, and 0.42 higher in HSE06 (20 and 14% of G₀W₀'s gap). DD-PBE0's and HISS's differed from the RPA's by 2 and 4% of it (root mean squares). No energy or level of this defect in an amorphous film was compared with a measurement, so those and their trends with composition are unchecked. In crystals, the enthalpies of making ZnF₂ and GaF₃ from their metals' oxides and F₂, with O₂ given off, were compared with measured ones, at 298 K and with r²SCAN's harmonic modes. HSE06's were 2.5% off (0.05 eV for each F; a root mean square), within our bar of 0.2 eV, r²SCAN's and DD-PBE0's 3%, and HISS's 6%. In crystalline In₂O₃ and ZnO, r²SCAN's search found no form that traps further electrons. That agrees with measured films of In₂O₃ and (Mg,Zn)O, in which F is a shallow donor, though most of their F gives no carrier. HSE06's gap of amorphous InGaZnO₄ is 21% under measured ones, and DD-PBE0's and HISS's are 8 to 9% over."], "members": [{"member": "cell 1, site 137 (InZn3)", "note": "The bare vacancy is shallow in r²SCAN.", "r²SCAN": -5.3, "HSE06": -4.91, "DD-PBE0": -4.62, "HISS": -4.97, "HSE06, relaxed": -4.85}, {"member": "cell 1, site 149 (In2Zn2)", "note": "The bare vacancy is shallow in r²SCAN.", "r²SCAN": -4.85, "HSE06": -4.6, "DD-PBE0": -4.39, "HISS": -5.03, "HSE06, relaxed": -4.52}, {"member": "cell 2, site 109 (InGaZn2)", "r²SCAN": -5.03, "HSE06": -4.79, "DD-PBE0": -4.49, "HISS": -4.94, "HSE06, relaxed": -4.71}, {"member": "cell 2, site 145 (In3)", "r²SCAN": -4.88, "HSE06": -4.33, "DD-PBE0": -4.04, "HISS": -4.25, "HSE06, relaxed": -4.26}, {"member": "cell 3, site 97 (In4)", "r²SCAN": -3.88, "HSE06": -3.27, "DD-PBE0": -2.96, "HISS": -3.13, "HSE06, relaxed": -3.25}, {"member": "cell 4, site 151 (In2Ga)", "r²SCAN": -4.18, "HSE06": -3.75, "DD-PBE0": -3.44, "HISS": -3.7, "HSE06, relaxed": -3.72}, {"member": "cell 4, site 81 (In2Zn2)", "r²SCAN": -4.86, "HSE06": -4.46, "DD-PBE0": -4.16, "HISS": -4.52, "HSE06, relaxed": -4.42}, {"member": "cell 5, site 148 (In2Zn2)", "r²SCAN": -4.61, "HSE06": -4.22, "DD-PBE0": -3.9, "HISS": -4.12, "HSE06, relaxed": -4.18}, {"member": "cell 5, site 76 (Zn4)", "r²SCAN": -4.76, "HSE06": -4.39, "DD-PBE0": -4.09, "HISS": -4.53, "HSE06, relaxed": -4.34}, {"member": "cell 6, site 120 (In2Zn2)", "r²SCAN": -4.94, "HSE06": -4.41, "DD-PBE0": -4.12, "HISS": -4.5, "HSE06, relaxed": -4.36}, {"member": "cell 6, site 130 (InZn2)", "r²SCAN": -4.97, "HSE06": -4.62, "DD-PBE0": -4.32, "HISS": -4.72, "HSE06, relaxed": -4.58}, {"member": "cell 7, site 101 (In2Zn2)", "r²SCAN": -4.35, "HSE06": -3.9, "DD-PBE0": -3.61, "HISS": -4.04, "HSE06, relaxed": -3.87}], "agreement": {"margin": 0.05, "all methods": {"on_each_member's_sign": {"agree": 12, "disagree": 0}, "on_each_pair's_order": {"agree": 53, "disagree": 6, "too_close_to_tell": 7}}, "HSE06 against r²SCAN": {"on_each_member's_sign": {"agree": 12, "disagree": 0}, "on_each_pair's_order": {"agree": 57, "disagree": 2, "too_close_to_tell": 7}, "mean_difference": 0.413, "mean_absolute_difference_as_percent_of_the_mean_size": 8.8, "mean_absolute_difference_in_changes_between_members_as_percent_of_their_mean_size": 28.9}, "DD-PBE0 against r²SCAN": {"on_each_member's_sign": {"agree": 12, "disagree": 0}, "on_each_pair's_order": {"agree": 57, "disagree": 2, "too_close_to_tell": 7}, "mean_difference": 0.706, "mean_absolute_difference_as_percent_of_the_mean_size": 15.0, "mean_absolute_difference_in_changes_between_members_as_percent_of_their_mean_size": 32.0}, "HISS against r²SCAN": {"on_each_member's_sign": {"agree": 12, "disagree": 0}, "on_each_pair's_order": {"agree": 53, "disagree": 5, "too_close_to_tell": 8}, "mean_difference": 0.347, "mean_absolute_difference_as_percent_of_the_mean_size": 8.0, "mean_absolute_difference_in_changes_between_members_as_percent_of_their_mean_size": 62.3}, "HSE06, relaxed against r²SCAN": {"on_each_member's_sign": {"agree": 12, "disagree": 0}, "on_each_pair's_order": {"agree": 58, "disagree": 3, "too_close_to_tell": 5}, "mean_difference": 0.463, "mean_absolute_difference_as_percent_of_the_mean_size": 9.8, "mean_absolute_difference_in_changes_between_members_as_percent_of_their_mean_size": 26.2}}}, {"quantity": "the energy of filling the same site's vacancy from ½F₂, from charge +2 to +1, with electrons at the conduction edge, in eV", "methods_and_checks": ["Plane-wave PAW DFT in our DFT code, in periodic amorphous cells of about 72 metal atoms that a learned potential quenched and r²SCAN relaxed. r²SCAN found the structures, and the hybrids are single points there. DD-PBE0 has 1/ε∞ of exact exchange, and HISS is a double range-separated hybrid. Each site is an O that was chosen at random, apart from its cell's others. \"HSE06, relaxed\" is no single point, but has each structure converged again in HSE06. At each charge DFT relaxed starting structures about the site. Where a first round of those gave a form of the wanted sort, with an even number of electrons, a learned potential proposed more. The lowest form of that sort was taken, which needn't be the lowest in the cell. Where hops were searched, it then settled, step by step, into any lower minimum that it reaches with its charge kept, either over less than 0.2 eV or, if that minimum is no hop away, by a way no higher than its lowest hop. The film wasn't annealed about it. At +1 it's the ion F⁻ at the chosen O's site, or within 2.5 Å of it. At −1, r²SCAN searched for a form that traps two further electrons on metals, of which one lies within 4.2 Å of that site or of the ion. Where there is none, or the level (+1/−1) lies over the conduction edge, it's a shallow donor as far as this search shows, and any such trap is at most metastable. Its starts had the ion at or beside its site, so that form and level are for an ion that has had no time to diffuse away. Parting into a neutral vacancy and a distant ion is often lower, and is estimated apart, where both were calculated. That adds the vacancy's formation energy to that of the added ion that is its cell's lowest in r²SCAN, with no interaction or barrier. Charge 0 wasn't searched, since all three traps of one electron that we tested gave it to the band in a larger cell. A formation energy has the Fermi level at the same method's conduction edge, counts F from ½F₂ and O from ½O₂ at rest, and has Kumagai and Oba's correction for a charge's images. A level (q/q′) is the Fermi level at which those charges' lowest forms tie. Unless they say otherwise, levels are counted from the same method's conduction edge in the perfect cell, with its atoms at rest, so a positive one is in the band. The valence edge is that cell's highest filled level, and a level under it means that the holes would rather be in the band. Two charges' forms may lie at different places, and what is calculated from both then includes the energy of that move. A site that has no such form, as one that traps nothing, has no value. At 30 sites of ten such defects in three compositions, r²SCAN's search was repeated with up to twice the starts and other random shakes. Of their 55 forms, 51 kept their energy within 0.05 eV. The other four differed by 0.3 to 0.5 eV (20 to 35% of r²SCAN's mean gap), two each way, so a search can miss a lower form. The two that fell were among the five traps beside F or Cl, so the level (+1/−1) may well be too high, there by 0.15 eV. In cells four times as large, relaxed again in r²SCAN at the lower cutoff and with no new search, 55 formation energies moved by 0.13 eV, and 39 levels by 0.12 (root mean squares; both about 9% of that gap). Those of charged added O, of two holes and of two trapped electrons moved by up to 0.5. At the same structures, 16 r²SCAN levels differed in VASP by 0.04 eV, and 47 formation energies by 0.08 (root mean squares; 3 and 6% of that gap). From each method's conduction edge, 27 two-electron levels of added O, and of N, F or Cl in an O's place, lay on average 0.60 eV higher in r²SCAN than in the RPA with G₀W₀'s edge, and 0.42 higher in HSE06 (20 and 14% of G₀W₀'s gap). DD-PBE0's and HISS's differed from the RPA's by 2 and 4% of it (root mean squares). No energy or level of this defect in an amorphous film was compared with a measurement, so those and their trends with composition are unchecked. In crystals, the enthalpies of making ZnF₂ and GaF₃ from their metals' oxides and F₂, with O₂ given off, were compared with measured ones, at 298 K and with r²SCAN's harmonic modes. HSE06's were 2.5% off (0.05 eV for each F; a root mean square), within our bar of 0.2 eV, r²SCAN's and DD-PBE0's 3%, and HISS's 6%. In crystalline In₂O₃ and ZnO, r²SCAN's search found no form that traps further electrons. That agrees with measured films of In₂O₃ and (Mg,Zn)O, in which F is a shallow donor, though most of their F gives no carrier. HSE06's gap of amorphous InGaZnO₄ is 21% under measured ones, and DD-PBE0's and HISS's are 8 to 9% over."], "members": [{"member": "cell 1, site 137 (InZn3)", "r²SCAN": -4.22, "HSE06": -4.26, "DD-PBE0": -4.62, "HISS": -5.06, "HSE06, relaxed": -4.29}, {"member": "cell 1, site 149 (In2Zn2)", "r²SCAN": -4.02, "HSE06": -4.07, "DD-PBE0": -4.43, "HISS": -4.87, "HSE06, relaxed": -4.14}, {"member": "cell 2, site 109 (InGaZn2)", "r²SCAN": -4.17, "HSE06": -4.21, "DD-PBE0": -4.56, "HISS": -4.88}, {"member": "cell 2, site 145 (In3)", "r²SCAN": -4.12, "HSE06": -3.98, "DD-PBE0": -4.33, "HISS": -4.47, "HSE06, relaxed": -4.0}, {"member": "cell 3, site 97 (In4)", "r²SCAN": -3.23, "HSE06": -3.23, "DD-PBE0": -3.57, "HISS": -3.72, "HSE06, relaxed": -3.26}, {"member": "cell 4, site 151 (In2Ga)", "r²SCAN": -4.39, "HSE06": -4.46, "DD-PBE0": -4.82, "HISS": -5.17, "HSE06, relaxed": -4.51}, {"member": "cell 4, site 81 (In2Zn2)", "r²SCAN": -4.12, "HSE06": -4.17, "DD-PBE0": -4.53, "HISS": -4.92, "HSE06, relaxed": -4.18}, {"member": "cell 5, site 148 (In2Zn2)", "r²SCAN": -4.09, "HSE06": -3.97, "DD-PBE0": -4.31, "HISS": -4.52, "HSE06, relaxed": -4.01}, {"member": "cell 5, site 76 (Zn4)", "r²SCAN": -4.46, "HSE06": -4.57, "DD-PBE0": -4.94, "HISS": -5.58, "HSE06, relaxed": -4.58}, {"member": "cell 6, site 120 (In2Zn2)", "r²SCAN": -4.83, "HSE06": -4.88, "DD-PBE0": -5.24, "HISS": -5.67, "HSE06, relaxed": -4.9}, {"member": "cell 6, site 130 (InZn2)", "r²SCAN": -4.29, "HSE06": -4.29, "DD-PBE0": -4.64, "HISS": -5.0, "HSE06, relaxed": -4.35}, {"member": "cell 7, site 101 (In2Zn2)", "r²SCAN": -4.3, "HSE06": -4.2, "DD-PBE0": -4.55, "HISS": -4.78, "HSE06, relaxed": -4.2}], "agreement": {"margin": 0.05, "all methods": {"on_each_member's_sign": {"agree": 12, "disagree": 0}, "on_each_pair's_order": {"agree": 50, "disagree": 7, "too_close_to_tell": 9}}, "HSE06 against r²SCAN": {"on_each_member's_sign": {"agree": 12, "disagree": 0}, "on_each_pair's_order": {"agree": 53, "disagree": 3, "too_close_to_tell": 10}, "mean_difference": -0.00417, "mean_absolute_difference_as_percent_of_the_mean_size": 1.5, "mean_absolute_difference_in_changes_between_members_as_percent_of_their_mean_size": 23.5}, "DD-PBE0 against r²SCAN": {"on_each_member's_sign": {"agree": 12, "disagree": 0}, "on_each_pair's_order": {"agree": 53, "disagree": 3, "too_close_to_tell": 10}, "mean_difference": -0.358, "mean_absolute_difference_as_percent_of_the_mean_size": 8.6, "mean_absolute_difference_in_changes_between_members_as_percent_of_their_mean_size": 26.0}, "HISS against r²SCAN": {"on_each_member's_sign": {"agree": 12, "disagree": 0}, "on_each_pair's_order": {"agree": 50, "disagree": 7, "too_close_to_tell": 9}, "mean_difference": -0.7, "mean_absolute_difference_as_percent_of_the_mean_size": 16.7, "mean_absolute_difference_in_changes_between_members_as_percent_of_their_mean_size": 67.1}, "HSE06, relaxed against r²SCAN": {"on_each_member's_sign": {"agree": 11, "disagree": 0}, "on_each_pair's_order": {"agree": 46, "disagree": 3, "too_close_to_tell": 6}, "mean_difference": -0.0318, "mean_absolute_difference_as_percent_of_the_mean_size": 2.1, "mean_absolute_difference_in_changes_between_members_as_percent_of_their_mean_size": 24.8}}}, {"quantity": "the level (+1/−1) from the conduction edge, in eV", "methods_and_checks": ["Plane-wave PAW DFT in our DFT code, in periodic amorphous cells of about 72 metal atoms that a learned potential quenched and r²SCAN relaxed. r²SCAN found the structures, and the hybrids are single points there. DD-PBE0 has 1/ε∞ of exact exchange, and HISS is a double range-separated hybrid. Each site is an O that was chosen at random, apart from its cell's others. \"HSE06, relaxed\" is no single point, but has each structure converged again in HSE06. At each charge DFT relaxed starting structures about the site. Where a first round of those gave a form of the wanted sort, with an even number of electrons, a learned potential proposed more. The lowest form of that sort was taken, which needn't be the lowest in the cell. Where hops were searched, it then settled, step by step, into any lower minimum that it reaches with its charge kept, either over less than 0.2 eV or, if that minimum is no hop away, by a way no higher than its lowest hop. The film wasn't annealed about it. At +1 it's the ion F⁻ at the chosen O's site, or within 2.5 Å of it. At −1, r²SCAN searched for a form that traps two further electrons on metals, of which one lies within 4.2 Å of that site or of the ion. Where there is none, or the level (+1/−1) lies over the conduction edge, it's a shallow donor as far as this search shows, and any such trap is at most metastable. Its starts had the ion at or beside its site, so that form and level are for an ion that has had no time to diffuse away. Parting into a neutral vacancy and a distant ion is often lower, and is estimated apart, where both were calculated. That adds the vacancy's formation energy to that of the added ion that is its cell's lowest in r²SCAN, with no interaction or barrier. Charge 0 wasn't searched, since all three traps of one electron that we tested gave it to the band in a larger cell. A formation energy has the Fermi level at the same method's conduction edge, counts F from ½F₂ and O from ½O₂ at rest, and has Kumagai and Oba's correction for a charge's images. A level (q/q′) is the Fermi level at which those charges' lowest forms tie. Unless they say otherwise, levels are counted from the same method's conduction edge in the perfect cell, with its atoms at rest, so a positive one is in the band. The valence edge is that cell's highest filled level, and a level under it means that the holes would rather be in the band. Two charges' forms may lie at different places, and what is calculated from both then includes the energy of that move. A site that has no such form, as one that traps nothing, has no value. At 30 sites of ten such defects in three compositions, r²SCAN's search was repeated with up to twice the starts and other random shakes. Of their 55 forms, 51 kept their energy within 0.05 eV. The other four differed by 0.3 to 0.5 eV (20 to 35% of r²SCAN's mean gap), two each way, so a search can miss a lower form. The two that fell were among the five traps beside F or Cl, so the level (+1/−1) may well be too high, there by 0.15 eV. In cells four times as large, relaxed again in r²SCAN at the lower cutoff and with no new search, 55 formation energies moved by 0.13 eV, and 39 levels by 0.12 (root mean squares; both about 9% of that gap). Those of charged added O, of two holes and of two trapped electrons moved by up to 0.5. At the same structures, 16 r²SCAN levels differed in VASP by 0.04 eV, and 47 formation energies by 0.08 (root mean squares; 3 and 6% of that gap). From each method's conduction edge, 27 two-electron levels of added O, and of N, F or Cl in an O's place, lay on average 0.60 eV higher in r²SCAN than in the RPA with G₀W₀'s edge, and 0.42 higher in HSE06 (20 and 14% of G₀W₀'s gap). DD-PBE0's and HISS's differed from the RPA's by 2 and 4% of it (root mean squares). No energy or level of this defect in an amorphous film was compared with a measurement, so those and their trends with composition are unchecked. In crystals, the enthalpies of making ZnF₂ and GaF₃ from their metals' oxides and F₂, with O₂ given off, were compared with measured ones, at 298 K and with r²SCAN's harmonic modes. HSE06's were 2.5% off (0.05 eV for each F; a root mean square), within our bar of 0.2 eV, r²SCAN's and DD-PBE0's 3%, and HISS's 6%. In crystalline In₂O₃ and ZnO, r²SCAN's search found no form that traps further electrons. That agrees with measured films of In₂O₃ and (Mg,Zn)O, in which F is a shallow donor, though most of their F gives no carrier. HSE06's gap of amorphous InGaZnO₄ is 21% under measured ones, and DD-PBE0's and HISS's are 8 to 9% over."], "members": [{"member": "cell 1, site 137 (InZn3)", "note": "r²SCAN found no trap at it."}, {"member": "cell 1, site 149 (In2Zn2)", "note": "One of its forms is shallow in r²SCAN.", "HSE06": 0.66, "DD-PBE0": 0.34, "HISS": 0.35, "HSE06, relaxed": 0.62}, {"member": "cell 2, site 109 (InGaZn2)", "note": "One of its forms is shallow in r²SCAN.", "HSE06": 1.22, "HISS": 0.99, "HSE06, relaxed": 1.18}, {"member": "cell 2, site 145 (In3)", "note": "A form of it settled lower while its hops were searched. One of its forms is shallow in r²SCAN.", "HSE06": 0.82, "DD-PBE0": 0.51, "HISS": 0.57}, {"member": "cell 3, site 73 (GaZn3)", "note": "Its charges' forms lie 3.3 Å apart. A form of it settled lower while its hops were searched. One of its forms is shallow in r²SCAN.", "HSE06": 0.83, "DD-PBE0": 0.52, "HISS": 0.68}, {"member": "cell 3, site 97 (In4)", "note": "Its charges' forms lie 2.3 Å apart. A form of it settled lower while its hops were searched. One of its forms is shallow in r²SCAN.", "HSE06": 0.5, "DD-PBE0": 0.18, "HISS": 0.13, "HSE06, relaxed": 0.47}, {"member": "cell 4, site 151 (In2Ga)", "note": "A form of it settled lower while its hops were searched. One of its forms is shallow in r²SCAN.", "DD-PBE0": 0.62, "HISS": 0.73, "HSE06, relaxed": 0.9}, {"member": "cell 4, site 81 (In2Zn2)", "note": "A form of it settled lower while its hops were searched. One of its forms is shallow in r²SCAN.", "HSE06": 0.83, "DD-PBE0": 0.52, "HISS": 0.6}, {"member": "cell 5, site 148 (In2Zn2)", "note": "A form of it settled lower while its hops were searched. One of its forms is shallow in r²SCAN.", "HSE06": 1.34, "DD-PBE0": 1.02, "HISS": 1.09, "HSE06, relaxed": 1.29}, {"member": "cell 5, site 76 (Zn4)", "note": "One of its forms is shallow in r²SCAN.", "HISS": 0.27, "HSE06, relaxed": 0.5}, {"member": "cell 6, site 120 (In2Zn2)", "note": "One of its forms is shallow in r²SCAN.", "DD-PBE0": 0.92, "HISS": 1.02, "HSE06, relaxed": 1.19}, {"member": "cell 6, site 130 (InZn2)", "note": "Its charges' forms lie 2.7 Å apart. One of its forms is shallow in r²SCAN.", "HSE06": 1.01, "DD-PBE0": 0.68}, {"member": "cell 7, site 101 (In2Zn2)", "note": "One of its forms is shallow in r²SCAN.", "DD-PBE0": 0.67}, {"member": "cell 7, site 121 (In2Ga)", "note": "One of its forms is shallow in r²SCAN.", "HSE06": 1.4, "HSE06, relaxed": 1.37}]}, {"quantity": "the barrier of the lowest hop found at charge +1 (F moves to another place), in eV", "methods_and_checks": ["Plane-wave PAW DFT in our DFT code, in periodic amorphous cells of about 72 metal atoms that a learned potential quenched and r²SCAN relaxed. r²SCAN found the structures, and the hybrids are single points there. DD-PBE0 has 1/ε∞ of exact exchange, and HISS is a double range-separated hybrid. Each site is an O that was chosen at random, apart from its cell's others. \"HSE06, relaxed\" is no single point, but has each structure converged again in HSE06. At each charge DFT relaxed starting structures about the site. Where a first round of those gave a form of the wanted sort, with an even number of electrons, a learned potential proposed more. The lowest form of that sort was taken, which needn't be the lowest in the cell. Where hops were searched, it then settled, step by step, into any lower minimum that it reaches with its charge kept, either over less than 0.2 eV or, if that minimum is no hop away, by a way no higher than its lowest hop. The film wasn't annealed about it. At +1 it's the ion F⁻ at the chosen O's site, or within 2.5 Å of it. At −1, r²SCAN searched for a form that traps two further electrons on metals, of which one lies within 4.2 Å of that site or of the ion. Where there is none, or the level (+1/−1) lies over the conduction edge, it's a shallow donor as far as this search shows, and any such trap is at most metastable. Its starts had the ion at or beside its site, so that form and level are for an ion that has had no time to diffuse away. Parting into a neutral vacancy and a distant ion is often lower, and is estimated apart, where both were calculated. That adds the vacancy's formation energy to that of the added ion that is its cell's lowest in r²SCAN, with no interaction or barrier. Charge 0 wasn't searched, since all three traps of one electron that we tested gave it to the band in a larger cell. A hop moves the defect by over 1.5 Å, or changes which anions are bonded to each other. It keeps its charge all the way, and in r²SCAN has a barrier back of at least 0.15 eV. Ways on which the charge leaves for a band weren't aimed at, and don't count. A move of under 2.5 Å counts only if the ion both loses a metal and gains one. Changing places with an O was hardly searched. A hop may only cross the void that it's in, and leaving that can take several times as much, so the lowest doesn't show how mobile it is. Its hops were aimed at places between the film's atoms. Most leave its own site vacant, though an O may move in. Those by way of a second vacancy, which may be far lower, weren't searched. A hop's barrier is r²SCAN's highest saddle over the start, with no zero-point energy or correction for images. Where it has several, those within 0.1 eV of that one were tested too, and some lower ones, as where its prefactor is large. Its rate adds the waiting time over any of them that lengthens the wait by a quarter or more in some method. An untested one may still be the slowest. A rate is along that one way, and counts no time in any minimum but the start. A hop's end may fall further. A single hop may be undone, so these aren't the activation energies of diffusion. A hop is a site's lowest of its sort in r²SCAN, even where the defect would sooner ionise. A site has no value where none of that sort was converged, and may have none where its search suggests a lower one, so those that have one needn't be typical. Nor has it one in a method in which the hop is shallow, with a filled level at its start or a counted saddle over the conduction edge or within 0.3 eV of it. Of a site's hops that end with the same sort of bonds among anions, only the lowest counts, and none does where a lower way was left unjoined. At 14 sites of seven such defects in two compositions, r²SCAN's search was repeated with about twice the starts and paths. Two, of F and Cl in an O's place, found lower starts and hadn't ended. Of the others' 14 lowest barriers, eight stayed within 0.05 eV, and six fell, by 3 to 23%, so a lower hop is often missed. Converged again in cells four times as large, in r²SCAN at the lower cutoff, 13 barriers moved by 0.06 eV (root mean square; 4% of their mean), and one of them by about 20%. Another, which moves 26 atoms, didn't converge there. At the same structures, 94 r²SCAN barriers, none of them O₂'s, differed in VASP by 0.05 eV (root mean square; 4% of their mean), and the oxide ion's by 9%. Against the RPA at the same structures, 131 barriers of F, Cl, N₂ and the oxide ion differed by 8% in r²SCAN, 4% in HSE06, 5% in DD-PBE0 and 14% in HISS (root mean squares, over their mean of 1.3 eV). These defects' prefactors weren't tested, and nor was the harmonic approximation. We know of no measured barrier or rate that is surely this defect's, so these values are unchecked."], "members": [{"member": "cell 1, site 137 (InZn3)", "r²SCAN": 1.93, "HSE06": 2.01, "DD-PBE0": 2.02, "HISS": 2.17, "HSE06, relaxed": 2.02}, {"member": "cell 1, site 149 (In2Zn2)", "r²SCAN": 1.19, "HSE06": 1.24, "DD-PBE0": 1.24, "HISS": 1.22, "HSE06, relaxed": 1.26}, {"member": "cell 2, site 109 (InGaZn2)", "note": "Its own metals are InZn2.", "r²SCAN": 1.67, "HSE06": 1.67, "DD-PBE0": 1.68, "HISS": 1.72, "HSE06, relaxed": 1.67}, {"member": "cell 2, site 145 (In3)", "note": "It starts from a lower form than the first search's, into which it settled.", "r²SCAN": 1.0, "HSE06": 1.14, "HISS": 1.3, "HSE06, relaxed": 1.12}, {"member": "cell 3, site 97 (In4)", "note": "Its own metals are In2. It starts from a lower form than the first search's, into which it settled.", "r²SCAN": 0.8, "HSE06": 0.81, "DD-PBE0": 0.81, "HISS": 0.78}, {"member": "cell 4, site 151 (In2Ga)", "note": "Its own metals are InGa. It starts from a lower form than the first search's, into which it settled.", "r²SCAN": 1.78, "HSE06": 2.2, "DD-PBE0": 2.2, "HISS": 2.55, "HSE06, relaxed": 2.21}, {"member": "cell 4, site 81 (In2Zn2)", "note": "Its own metals are InZn.", "r²SCAN": 2.05, "HSE06": 2.21, "DD-PBE0": 2.21, "HISS": 2.27, "HSE06, relaxed": 2.19}, {"member": "cell 5, site 148 (In2Zn2)", "note": "Its own metals are In2Zn. It starts from a lower form than the first search's, into which it settled.", "r²SCAN": 1.58, "HSE06": 1.58, "DD-PBE0": 1.57, "HISS": 1.49, "HSE06, relaxed": 1.58}, {"member": "cell 5, site 76 (Zn4)", "note": "Its own metals are Zn3.", "r²SCAN": 1.94, "HSE06": 1.89, "DD-PBE0": 1.89, "HISS": 1.88, "HSE06, relaxed": 1.87}, {"member": "cell 6, site 120 (In2Zn2)", "note": "Its own metals are In2Zn.", "r²SCAN": 2.6, "HSE06": 2.7, "DD-PBE0": 2.71, "HISS": 2.87, "HSE06, relaxed": 2.71}, {"member": "cell 6, site 130 (InZn2)", "r²SCAN": 2.25, "HSE06": 2.14, "DD-PBE0": 2.13, "HISS": 2.03, "HSE06, relaxed": 2.15}, {"member": "cell 7, site 101 (In2Zn2)", "note": "Its own metals are In2Zn.", "r²SCAN": 2.05, "HSE06": 2.02, "DD-PBE0": 2.02, "HISS": 2.01, "HSE06, relaxed": 2.02}, {"member": "cell 7, site 121 (In2Ga)", "r²SCAN": 1.0, "HISS": 0.86, "HSE06, relaxed": 0.94}]}, {"quantity": "the formation energy at charge −1, in eV", "methods_and_checks": ["Plane-wave PAW DFT in our DFT code, in periodic amorphous cells of about 72 metal atoms that a learned potential quenched and r²SCAN relaxed. r²SCAN found the structures, and the hybrids are single points there. DD-PBE0 has 1/ε∞ of exact exchange, and HISS is a double range-separated hybrid. Each site is an O that was chosen at random, apart from its cell's others. \"HSE06, relaxed\" is no single point, but has each structure converged again in HSE06. At each charge DFT relaxed starting structures about the site. Where a first round of those gave a form of the wanted sort, with an even number of electrons, a learned potential proposed more. The lowest form of that sort was taken, which needn't be the lowest in the cell. Where hops were searched, it then settled, step by step, into any lower minimum that it reaches with its charge kept, either over less than 0.2 eV or, if that minimum is no hop away, by a way no higher than its lowest hop. The film wasn't annealed about it. At +1 it's the ion F⁻ at the chosen O's site, or within 2.5 Å of it. At −1, r²SCAN searched for a form that traps two further electrons on metals, of which one lies within 4.2 Å of that site or of the ion. Where there is none, or the level (+1/−1) lies over the conduction edge, it's a shallow donor as far as this search shows, and any such trap is at most metastable. Its starts had the ion at or beside its site, so that form and level are for an ion that has had no time to diffuse away. Parting into a neutral vacancy and a distant ion is often lower, and is estimated apart, where both were calculated. That adds the vacancy's formation energy to that of the added ion that is its cell's lowest in r²SCAN, with no interaction or barrier. Charge 0 wasn't searched, since all three traps of one electron that we tested gave it to the band in a larger cell. A formation energy has the Fermi level at the same method's conduction edge, counts F from ½F₂ and O from ½O₂ at rest, and has Kumagai and Oba's correction for a charge's images. A level (q/q′) is the Fermi level at which those charges' lowest forms tie. Unless they say otherwise, levels are counted from the same method's conduction edge in the perfect cell, with its atoms at rest, so a positive one is in the band. The valence edge is that cell's highest filled level, and a level under it means that the holes would rather be in the band. Two charges' forms may lie at different places, and what is calculated from both then includes the energy of that move. A site that has no such form, as one that traps nothing, has no value. At 30 sites of ten such defects in three compositions, r²SCAN's search was repeated with up to twice the starts and other random shakes. Of their 55 forms, 51 kept their energy within 0.05 eV. The other four differed by 0.3 to 0.5 eV (20 to 35% of r²SCAN's mean gap), two each way, so a search can miss a lower form. The two that fell were among the five traps beside F or Cl, so the level (+1/−1) may well be too high, there by 0.15 eV. In cells four times as large, relaxed again in r²SCAN at the lower cutoff and with no new search, 55 formation energies moved by 0.13 eV, and 39 levels by 0.12 (root mean squares; both about 9% of that gap). Those of charged added O, of two holes and of two trapped electrons moved by up to 0.5. At the same structures, 16 r²SCAN levels differed in VASP by 0.04 eV, and 47 formation energies by 0.08 (root mean squares; 3 and 6% of that gap). From each method's conduction edge, 27 two-electron levels of added O, and of N, F or Cl in an O's place, lay on average 0.60 eV higher in r²SCAN than in the RPA with G₀W₀'s edge, and 0.42 higher in HSE06 (20 and 14% of G₀W₀'s gap). DD-PBE0's and HISS's differed from the RPA's by 2 and 4% of it (root mean squares). No energy or level of this defect in an amorphous film was compared with a measurement, so those and their trends with composition are unchecked. In crystals, the enthalpies of making ZnF₂ and GaF₃ from their metals' oxides and F₂, with O₂ given off, were compared with measured ones, at 298 K and with r²SCAN's harmonic modes. HSE06's were 2.5% off (0.05 eV for each F; a root mean square), within our bar of 0.2 eV, r²SCAN's and DD-PBE0's 3%, and HISS's 6%. In crystalline In₂O₃ and ZnO, r²SCAN's search found no form that traps further electrons. That agrees with measured films of In₂O₃ and (Mg,Zn)O, in which F is a shallow donor, though most of their F gives no carrier. HSE06's gap of amorphous InGaZnO₄ is 21% under measured ones, and DD-PBE0's and HISS's are 8 to 9% over."], "members": [{"member": "cell 1, site 149 (In2Zn2)", "note": "Its own metals are InZn2. One of its forms is shallow in r²SCAN.", "HSE06": -0.01, "DD-PBE0": -0.32, "HISS": -0.28, "HSE06, relaxed": -0.05}, {"member": "cell 2, site 109 (InGaZn2)", "note": "Its own metals are InZn2. One of its forms is shallow in r²SCAN.", "DD-PBE0": 0.83, "HISS": 1.01, "HSE06, relaxed": 1.11}, {"member": "cell 2, site 145 (In3)", "note": "One of its forms is shallow in r²SCAN.", "r²SCAN": 0.08, "HSE06": -0.07, "DD-PBE0": -0.38, "HISS": -0.34, "HSE06, relaxed": -0.13}, {"member": "cell 3, site 73 (GaZn3)", "note": "Its own metals are Zn2. One of its forms is shallow in r²SCAN.", "r²SCAN": 0.07, "HSE06": 0.08, "DD-PBE0": -0.23, "HISS": 0.01, "HSE06, relaxed": 0.04}, {"member": "cell 3, site 97 (In4)", "note": "Its own metals are In3. One of its forms is shallow in r²SCAN.", "HSE06": 0.28, "DD-PBE0": -0.03, "HISS": 0.07, "HSE06, relaxed": 0.23}, {"member": "cell 4, site 151 (In2Ga)", "note": "Its own metals are GaZn. One of its forms is shallow in r²SCAN.", "HISS": 0.82, "HSE06, relaxed": 0.69}, {"member": "cell 4, site 81 (In2Zn2)", "note": "Its own metals are In3. One of its forms is shallow in r²SCAN.", "HSE06": 0.03, "DD-PBE0": -0.28, "HISS": -0.15, "HSE06, relaxed": -0.01}, {"member": "cell 5, site 148 (In2Zn2)", "note": "Its own metals are In2Zn. One of its forms is shallow in r²SCAN.", "HSE06": 1.29, "DD-PBE0": 0.99}, {"member": "cell 5, site 76 (Zn4)", "note": "One of its forms is shallow in r²SCAN.", "DD-PBE0": -0.2, "HISS": -0.06, "HSE06, relaxed": 0.04}, {"member": "cell 6, site 120 (In2Zn2)", "note": "Its own metals are In2Zn. One of its forms is shallow in r²SCAN.", "HSE06, relaxed": 1.0}, {"member": "cell 6, site 130 (InZn2)", "note": "Its own metals are In2Zn. One of its forms is shallow in r²SCAN.", "HSE06": 0.51, "DD-PBE0": 0.18, "HISS": 0.28, "HSE06, relaxed": 0.47}, {"member": "cell 7, site 101 (In2Zn2)", "note": "Its own metals are In2Zn. One of its forms is shallow in r²SCAN.", "DD-PBE0": 0.17, "HISS": 0.4}, {"member": "cell 7, site 121 (In2Ga)", "note": "One of its forms is shallow in r²SCAN.", "HSE06": 1.81, "DD-PBE0": 1.49, "HISS": 1.57, "HSE06, relaxed": 1.78}]}]}